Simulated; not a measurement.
{"formula": "Sc2Co", "space_group": "I4/mcm", "property": "relaxed structure and ground state", "method": {"name": "LAK", "program": "VASP 6.6.1", "in_general": "The crystal is relaxed with density functional theory in VASP, a plane-wave PAW code, using LAK, a meta-GGA functional, with spin. DFT starts from a learned potential's guess (PET-MAD or PET-OMat) where that lies near the starting structure, and from the starting structure too where the guess goes far. A few collinear magnetic orders are tried wherever a moment survives, and the relaxation keeps the starting symmetry unless such an order lowers it. All this is at 0 K, for perfectly ordered crystals, without zero-point energy, spin–orbit coupling, a Hubbard U or long-range dispersion forces. VASP gives the energies, forces and stresses, and our own optimiser moves the atoms and the cell, with the stress corrected for the finite cutoff."}, "caution": "Some of these results are doubtful; see the notes after them.", "structure": {"cell": {"a": 6.502, "c": 5.706}, "sites": [["Sc", "8h", 0.1795, 0.6795, 0], ["Co", "4a", 0, 0, 0.25]], "relaxed_in": "LAK", "starting_structure": "a measured one from the Crystallography Open Database", "before_relaxation": {"space_group": "I4/mcm", "cell": {"a": 6.377, "c": 5.618}, "sites": [["Sc", "8h", 0.1744, 0.6744, 0], ["Co", "4a", 0, 0, 0.25]]}}, "values": {"volume_Å3_per_atom": 20.1, "density_g_per_cm3": 4.1, "formation_energy_eV_per_atom": -0.051, "band_gap_eV": 0.0, "magnetic_order": "antiferromagnetic", "net_spin_moment_μB_per_formula_unit": 0.0, "largest_atomic_spin_moment_μB": 1.51}, "measured": ["Measured at an unlisted temperature: a = 6.377 Å and c = 5.618 Å (Havinga et al., Journal of the Less-Common Metals 27, 169, 1972; COD 1524513). The relaxed volume is 5.6% larger. In the measured cell, the relaxed fractional coordinates put every atom within 0.05 Å of its measured place."], "notes_on_the_results": {"notes": ["Relaxed Sc₂Co: space group I4/mcm, 6 atoms in the primitive cell, 20.10 Å³ per atom, 4.10 g/cm³", "Neighbours: Sc has 4 Co at 2.78 Å and 11 Sc at 3.13 to 3.69 Å. Co has 8 Sc at 2.78 Å and 2 Co at 2.85 Å.", "Formation energy: −0.051 eV per atom, from hcp Sc (space group P6_3/mmc, ferromagnetic in LAK, unlike the real metal) and ferromagnetic fcc Co (space group Fm-3m; LAK puts this form 66 meV per atom lower than hcp Co).", "Magnetism: antiferromagnetic, with no net moment. Spins are opposed in all of the Co–Co pairs at 2.85 Å. The spins form alternating (001) layers, 2.9 Å apart. The moments within atomic spheres, whose radii are about 0.4 of each atom's shortest bond and so grow with it, are Co ±1.51 μB.", "This is the lowest state found from 16 collinear starts. On one structure close to the final one, rougher runs with fewer k-points give the states these energies in meV per Co, by the share of Co–Co pairs that are opposed: this order (all at 2.85 Å and none at 4.60 Å), −121; half at 2.85 Å and half at 4.60 Å, −65; none at 2.85 Å and half at 4.60 Å, −16.5; none at 2.85 Å and all at 4.60 Å, −9.2; parallel on Co, 0. With each relaxed and with the full k-points, this state lies 215 meV per Co below the state without moments.", "Parallel spins lie much closer to this order in the list than the final runs imply. So the final difference may be too large for a coupling of the spins, and isn't counted as one.", "Band gap (LAK): none, so it is a metal. The density of states at the Fermi level, averaged over about 0.1 eV, is 0.40 per eV per atom."], "on_the_method": {"caveats": ["Parallel spins lie much closer to this order in the list than the final runs imply. So the final difference may be too large for a coupling of the spins, and isn't counted as one."]}}, "run_times": {"this_calculation": ["VASP, LAK single point, 18 runs: from 2.6 min (6 atoms, 45 k-points, spin-polarised, light settings) to 78 min (12 atoms, 96 k-points, spin-polarised, light settings) on 4 vCPUs (AMD EPYC), summing to 8.7 h.", "VASP, LAK single point, 4 runs (spin-polarised): from 24 min (12 atoms, 108 k-points, light settings) to 86 min (24 atoms, 48 k-points, light settings) on 16 vCPUs, summing to 3.3 h.", "VASP, LAK single point (12 atoms, 256 k-points, spin-polarised): 2.5 h on 32 vCPUs (AMD EPYC).", "The learned potential PET-OMat, finite-difference Hessian to precondition DFT's relaxation, 9 runs: from 8 s (6 atoms) to 13 s (12 atoms) on 4 vCPUs (AMD EPYC), summing to 97 s.", "VASP, LAK relaxation (6 atoms, 192 k-points, 3 steps): 16 min on 4 vCPUs (AMD EPYC).", "VASP, LAK relaxation, 7 runs: from 7.4 min (6 atoms, 192 k-points, 4 steps) to 2.0 h (12 atoms, 256 k-points, spin-polarised, 6 steps) on 16 vCPUs, summing to 4.2 h.", "VASP, LAK relaxation, 2 runs (12 atoms, spin-polarised): 2.9 h (96 k-points, 11 steps) and 6.7 h (256 k-points, 12 steps) on 32 vCPUs (AMD EPYC).", "VASP, LAK single point with band energies (12 atoms, 256 k-points, bands at 58 k-points, spin-polarised): 95 min on 16 vCPUs (AMD EPYC).", "Together these used 563 vCPU-hours."]}}